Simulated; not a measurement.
{"formula": "ThFe2Si2", "space_group": "I4/mmm", "property": "magnetocrystalline anisotropy and orbital moments", "method": {"name": "r²SCAN with spin–orbit coupling, in the projected form, by second variation, summed by tetrahedra", "program": "dft", "known_error": "On 20 ferromagnetic metals in our tests, given their measured structures and orders, it had the measured easy direction for 16 and the anisotropy constant within a factor of two for 10, but another order can reverse its sign. r²SCAN has no unique form for spins that can tilt. On 60 random magnets with small cells, in the DFT code but with smearing, older PAW data and coarser k-meshes, the spin–orbit part in its multicollinear form, which we trust less, differed from the projected form's by a median of 21%, and had the other sign for 6. In the projected form, second variation came within 10% of self-consistent runs for 56 of the 58 of those that had both."}, "notes": ["In the calculated order, spins are opposed in half of the Fe–Fe pairs at 2.87 Å and in all at 4.06 Å. The real crystal's pattern can be another.", "With so heavy an element, second variation can be a third off a self-consistent result.", "The anisotropy is for 0 K, and includes the dipolar energy. We haven't tested the orbital moments against measurements.", "The remaining notes are on the crystal's structure and ground state.", "r²SCAN can give a metal moments that are too large, or that the real one lacks, and can choose the wrong order."], "caution": "The crystal's structure or ground state is in some doubt; see the notes after the results.", "structure": {"cell": {"a": 4.056, "c": 9.99}, "sites": [["Th", "2a", 0, 0, 0], ["Fe", "4d", 0, 0.5, 0.25], ["Si", "4e", 0, 0, 0.3723]], "relaxed_in": "r²SCAN", "starting_structure": "a calculated one from the Materials Project"}, "values": {"anisotropy_constant_MJ_per_m3": 0.27, "anisotropy_energy_meV_per_magnetic_atom": 0.07, "easy_axis": "[110]", "hard_axis": "[1 −1 0]", "direction_is_clear_of_the_k_point_error": true, "orbital_moments_μB": {"spins along [110]": {"Fe": 0.096}, "spins along c": {"Fe": 0.076}}}, "ground_state": {"method": "r²SCAN", "program": "dft", "energy_above_hull_meV_per_atom": 0, "magnetic_order": "antiferromagnetic"}, "notes_on_the_results": {"notes": ["Spin–orbit coupling is added to the collinear state by second variation. In r²SCAN the spin moments within atomic spheres are Fe ±2.32 μB.", "The easiest direction is [110]. Spins along c cost 0.070 meV per magnetic atom more, and along [1 −1 0], the hardest, 0.084. The barrier between the first two is K = 0.274 MJ/m³, to within about 0.044 from the k-points and how they are summed. The order has less symmetry than the crystal, and this is for the domain whose spins are reversed by the shortest step along [1 −1 1] and kept by that along [111].", "In meV per magnetic atom, the energy along c less that along [110] is made of +0.080 from spin–orbit coupling in second variation with smearing, +0.023 from removing the smearing and −0.032 from the dipolar fields between the atoms (without a sample's shape). Half the change in each element's spin–orbit energy is Th −0.077, Fe +0.167, Si −0.006. That splits what two elements cause together equally between them, and would add up to the first part if second order were exact.", "Orbital moments are means over a site's atoms, projected on orthogonalised (Löwdin) atomic orbitals, in second variation, and positive where parallel to the atom's spin.", "The dipolar part is summed over the spin density of the run without spin–orbit coupling. It leaves out each atom's field on itself, taking an atom to be all the points that lie nearest to it. With touching spheres as the atoms, it would be −0.029 meV per magnetic atom, in place of −0.032.", "In its projected form, r²SCAN sees the spin density only along the direction that is being tested, so a tilt of the spins away from that direction has no exchange field.", "The finest k-mesh has 7,776 points. The directions' energies are summed on it by tetrahedra, which have no smearing but converge more slowly with the k-mesh. The density, the spin and orbital moments and the elements' shares have a Gaussian smearing of 0.1 eV. The PAW data and the cutoff, of 561 eV, are the defaults of the DFT code.", "The remaining notes are on the crystal's structure and ground state.", "In its magnetic order, a distortion strains the crystal by up to 1.4%, which is averaged out in the structure that is given."]}, "run_times": {"this_property": ["r²SCAN single point (10 atoms, 288 k-points, spin-polarised): 60 s on 4 vCPUs (Intel Xeon).", "NumPy and SciPy, dipolar sum over the spin density: 11 s on 4 vCPUs (Intel Xeon).", "r²SCAN single point with force-theorem magnetic anisotropy, continued from the converged state, 2 runs (10 atoms, 288 k-points, spin-polarised): 9.2 min (2,304-point k-mesh for the non-self-consistent bands) and 21 min (7,776-point k-mesh for the non-self-consistent bands) on 4 vCPUs (Intel Xeon).", "Together these used 2.1 vCPU-hours."]}}